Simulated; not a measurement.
{"formula": "KIn2PaCl8", "space_group": "P2/m", "property": "relaxed structure and formation energy", "method": {"name": "r²SCAN+rVV10", "program": "dft", "known_error": "On compounds of Pa to Cm in our tests, with or without rVV10, it missed over 50 measured formation enthalpies by 0.07 to 0.08 eV per atom and 147 volumes by 2.2% on average. Its competing phases and elements may have used any of our builds. Put on one zero, their energies agreed within 0.13 meV per atom in nine of ten, but about one magnetic run in fifty ended in another state."}, "notes": ["The values with spin–orbit coupling rest on a further run, with no atom moved. All the others leave it out. With Pa to Cm we haven't tested the coupling's effect on the formation energy against measurement, and it can differ much between functionals and between programs.", "The hull is built from a list of measured and predicted phases of these elements, in the same method. Most of those were relaxed by a learned potential and then loosely by DFT, which in a few left the potential's cell as it was.", "In our tests the cohesive energies of Th to Cm missed by up to 1 eV per atom.", "A label such as Cl1 counts that element's sites, in the structure's order.", "The formation energy is relative to bcc K, fcc In, tetragonal Pa and Cl₂ molecules.", "Our list of phases has no other structure of this formula, so none was compared.", "Few compounds of Pa have been made, so a missing competing phase is likelier than usual.", "Protactinium has no stable isotope, so this crystal is radioactive.", "Where empty 5f levels set the gap, that in r²SCAN+rVV10 can be far narrower than a hybrid functional's, and we haven't tested it against measurement.", "With spin–orbit coupling a gap in r²SCAN+rVV10 is usually too narrow, so it needn't be nearer the real one than the gap without."], "caution": "Some of these results are doubtful; see the notes after them.", "values": {"formation_energy_eV_per_atom": -1.777, "energy_above_hull_meV_per_atom": 82, "cohesive_energy_eV_per_atom": 3.74, "band_gap_eV": 0.87, "gap_is_direct": true, "least_direct_gap_eV": 0.87, "density_g_per_cm3": 3.3, "volume_Å3_per_atom": 32.83, "magnetic_order": "none", "formation_energy_with_spin_orbit_eV_per_atom": -1.781, "band_gap_with_spin_orbit_eV": 0.73, "least_direct_gap_with_spin_orbit_eV": 0.73, "dimensions_of_bonding": 3, "is_polar": false, "nearest_neighbours_Å": {"Pa–Cl": 2.52, "In–Cl": 2.79, "K–Cl": 3.09}, "neighbours": {"K": "8 Cl (2 at 3.09, 4 at 3.25 and 2 at 3.88 Å)", "In": "2 Cl at 2.79 Å (83° apart) [2 more Cl at 3.36 Å]", "Pa": "6 Cl (2 at 2.52 and 4 at 2.58 Å) [PaCl₆ octahedron, angles 85 to 95°]", "Cl1": "2 In at 2.79 Å (97° apart) and 2 K at 3.09 and 3.88 Å", "Cl2": "1 Pa at 2.52 Å", "Cl3": "1 Pa at 2.58 Å and 1 K at 3.25 Å"}, "lowest_mixture_of_other_formulas": [{"formula": "PaCl4", "space_group": "I4_1/amd", "share_of_atoms": 0.333, "formation_energy_eV_per_atom": -2.295, "structure_is_from": "the Materials Project"}, {"formula": "In7Cl9", "space_group": "Pa-3", "share_of_atoms": 0.267, "formation_energy_eV_per_atom": -1.137, "structure_is_from": "the Materials Project"}, {"formula": "KInCl3", "space_group": "P-3", "share_of_atoms": 0.25, "formation_energy_eV_per_atom": -1.758, "structure_is_by_analogy": true}, {"formula": "K2PaCl6", "space_group": "P2_1/c", "share_of_atoms": 0.15, "formation_energy_eV_per_atom": -2.341, "structure_is_from": "Alexandria"}], "energy_above_that_mixture_meV_per_atom": 82}, "structure": {"cell": {"a": 5.894, "b": 9.19, "c": 7.512, "beta": 104.49}, "sites": [["K", "1a", 0, 0, 0], ["In", "2l", 0.5, 0.2265, 0.5], ["Pa", "1b", 0, 0.5, 0], ["Cl", "2m", 0.5014, 0, 0.2534], ["Cl", "2n", 0.4165, 0.5, 0.1946], ["Cl", "4o", 0.0665, 0.2965, 0.7815]], "relaxed_in": "r²SCAN+rVV10", "before_relaxation": {"source": "a calculated one from the Alexandria database", "space_group": "P2/m", "cell": {"a": 6.979, "b": 9.231, "c": 7.405, "beta": 93.35}, "sites": [["K", "1a", 0, 0, 0], ["In", "2l", 0.5, 0.2284, 0.5], ["Pa", "1b", 0, 0.5, 0], ["Cl", "2m", 0.3487, 0, 0.2838], ["Cl", "2n", 0.3182, 0.5, 0.1841], ["Cl", "4o", 0.1237, 0.3, 0.7927]]}}, "notes_on_the_results": {"notes": ["DFT reaches this structure both by itself and after a learned potential has taken the relaxation's first steps. No distortion of lower symmetry was looked for, except any that an order of spins or orbitals brings, so the crystal may be unstable against one.", "The crystal's relaxation moved far from the starting structure.", "The crystal's strongest bonds, judged by their lengths, formed layers before its relaxation, and now form a three-dimensional network. A bond that joins them, K–Cl, has shortened from 5.12 to 3.88 Å.", "No moments survive from a start with parallel spins.", "The band gap is direct, at the zone-boundary point k = (0.5, 0, −0.5). The valence bands are as high at a point near k = (0.32, 0, −0.4), to within 0.01 eV. Here k is in the reciprocal axes of the conventional cell."]}, "run_times": {"relaxation_and_ground_state": ["The learned potential PET-MAD, first guess at the structure, which DFT may not use (12 atoms): 7 s on 4 vCPUs (Intel Xeon).", "r²SCAN+rVV10 single point, 3 runs (12 atoms): from 13 s (36 k-points) to 31 s (24 k-points, spin-polarised) on 4 vCPUs (Intel Xeon), summing to 72 s.", "r²SCAN+rVV10 single point, 2 runs (12 atoms, 96 k-points): 9 s each on 16 vCPUs (Intel Xeon).", "r²SCAN+rVV10 relaxation, 5 runs (12 atoms): from 4 s (48 k-points, 2 steps) to 11 s (24 k-points, 6 steps) on 16 vCPUs, summing to 41 s.", "r²SCAN+rVV10 single point with band energies, 2 runs (12 atoms, 60 k-points): 4 s (bands at 26 k-points) and 6 s (bands at 129 k-points) on 16 vCPUs (AMD EPYC).", "r²SCAN+rVV10+SOC single point with band energies, 2 runs (12 atoms, 36 k-points): 16 s (bands at 14 k-points) and 17 s (with a search for the band edges over many further k-points) on 16 vCPUs (Intel Xeon).", "Together these used 32 vCPU-minutes."]}}